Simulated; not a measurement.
{"formula": "ScZr2Cu", "space_group": "P4mm", "property": "relaxed structure and formation energy", "method": {"name": "r²SCAN", "program": "dft", "known_error": "On alloys and other crystals with few anions or none in our tests, it missed measured formation enthalpies by 0.05 eV per atom and volumes by 1.5% on average. Its competing phases and elements may have used any of our builds. Put on one zero, their energies agreed within 0.13 meV per atom in nine of ten, but about one magnetic run in fifty ended in another state."}, "notes": ["A learned potential took the relaxation's first steps, and DFT finished it. No distortion of lower symmetry was looked for, except any that an order of spins or orbitals brings, so the crystal may be unstable against one.", "The hull is built from a list of measured and predicted phases of these elements, in the same method. Most of those were relaxed by a learned potential and then loosely by DFT, which in a few left the potential's cell as it was.", "In our tests the cohesive energies of 22 transition metals missed by 0.4 eV per atom on average, and a compound carries its elements' errors in proportion.", "The states at the Fermi level are averaged over about 0.1 eV.", "A label such as Zr1 counts that element's sites, in the structure's order.", "The formation energy is relative to hcp Sc (ferromagnetic in r²SCAN, unlike the real metal; the moments lower that metal by about 40 meV per Sc atom), ω-Zr (lower in r²SCAN than its usual form) and fcc Cu."], "caution": "Some of these results are doubtful; see the notes after them.", "structure": {"cell": {"a": 3.198, "c": 7.978}, "sites": [["Sc", "1a", 0, 0, 0], ["Zr", "1a", 0, 0, 0.4267], ["Zr", "1b", 0.5, 0.5, 0.7028], ["Cu", "1b", 0.5, 0.5, 0.2084]], "relaxed_in": "r²SCAN", "before_relaxation": {"source": "a calculated one from the Alexandria database", "space_group": "P4mm", "cell": {"a": 3.209, "c": 7.95}, "sites": [["Sc", "1a", 0, 0, 0], ["Zr", "1a", 0, 0, 0.434], ["Zr", "1b", 0.5, 0.5, 0.7114], ["Cu", "1b", 0.5, 0.5, 0.213]]}}, "values": {"formation_energy_eV_per_atom": -0.086, "energy_above_hull_meV_per_atom": 49, "cohesive_energy_eV_per_atom": 4.91, "band_gap_eV": 0.0, "states_at_fermi_level_per_eV_per_atom": 0.77, "unenhanced_sommerfeld_coefficient_mJ_per_K2_per_mol_of_atoms": 1.82, "density_g_per_cm3": 5.92, "volume_Å3_per_atom": 20.4, "magnetic_order": "ferromagnetic", "kind_of_order_is_decided_in_this_method": false, "net_moment_μB_per_formula_unit": 0.69, "dimensions_of_bonding": 3, "is_polar": true, "nearest_neighbours_Å": {"Sc–Cu": 2.81, "Zr–Cu": 2.85, "Zr–Zr": 3.16}, "neighbours": {"Sc": "4 Cu at 2.81 Å, 4 Sc at 3.20 Å and 5 Zr (4 at 3.28 and 1 at 3.40 Å)", "Zr1": "4 Cu at 2.85 Å, 8 Zr (4 at 3.16 and 4 at 3.20 Å) and 1 Sc at 3.40 Å", "Zr2": "8 Zr (4 at 3.16 and 4 at 3.20 Å) and 4 Sc at 3.28 Å [cuboctahedron]", "Cu": "4 Sc at 2.81 Å, 4 Zr at 2.85 Å and 4 Cu at 3.20 Å [distorted cuboctahedron]"}, "lowest_mixture_of_other_formulas": [{"formula": "ScZr8", "space_group": "P6/mmm", "share_of_atoms": 0.45, "formation_energy_eV_per_atom": -0.02, "structure_is_by_analogy": true}, {"formula": "ScCu", "space_group": "Pm-3m", "share_of_atoms": 0.4, "formation_energy_eV_per_atom": -0.27, "structure_is_from": "the Materials Project"}, {"formula": "Zr2Cu", "space_group": "I4/mmm", "share_of_atoms": 0.15, "formation_energy_eV_per_atom": -0.128, "structure_is_from": "the Materials Project"}], "energy_above_that_mixture_meV_per_atom": 49}, "notes_on_the_results": {"notes": ["Another structure of this formula, one from Alexandria in space group I4/mmm, is level with the crystal, and has nearly the same volume.", "The magnetic order is undecided, since the lowest states are too close to rank with confidence. DFT often gives a metal weak moments that the real one lacks, so this one's may not be real."]}, "run_times": {"relaxation_and_ground_state": ["The learned potential PET-MAD, first guess at the structure, which DFT may not use (4 atoms): 11 s on 4 vCPUs (AMD EPYC).", "r²SCAN single point, 9 runs: from 12 s (4 atoms, 384 k-points, light settings) to 1.9 min (8 atoms, 192 k-points, spin-polarised, light settings) on 4 vCPUs (Intel Xeon), summing to 6.7 min.", "r²SCAN single point (8 atoms, 1,350 k-points, spin-polarised): 32 s on 16 vCPUs (Intel Xeon).", "r²SCAN relaxation (4 atoms, 432 k-points, spin-polarised, 5 steps): 48 s on 4 vCPUs (Intel Xeon).", "r²SCAN relaxation, 2 runs (4 atoms, spin-polarised, 4 steps): 40 s (2,560 k-points) and 41 s (2,700 k-points) on 16 vCPUs (Intel Xeon).", "r²SCAN single point with band energies (4 atoms, 2,700 k-points, bands at 256 k-points, spin-polarised): 19 s on 16 vCPUs (Intel Xeon).", "Together these used 66 vCPU-minutes."]}}